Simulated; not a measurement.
{"formula": "LiGaO2", "space_group": "Pna2_1", "property": "the elastic constants, and the bulk, shear and Young's moduli", "method": {"name": "small strains, starting from the crystal as relaxed in PBE+D3", "program": "our DFT code", "run_in": "PBE+D3", "as_run": ["Our DFT code strained the relaxed crystal, in PBE+D3."], "in_general": "The cell is strained slightly along each independent direction, its atoms are relaxed, and the elastic constants are read from the stresses, in the ground state's own method and magnetic order. The moduli are Hill's means for a dense polycrystal at 0 K. They say how a perfect crystal gives at first, and nothing of when it yields or breaks. Our DFT code, VASP or ABINIT gives the forces and stresses, and our own scripts fit the constants to them. Outside our DFT code they also relax the atoms, and they correct VASP's stress for its cutoff."}, "notes": ["Our DFT code strained the relaxed crystal, in PBE+D3."], "values": {"bulk_modulus_in_GPa": 92, "shear_modulus_in_GPa": 47, "Young's_modulus_in_GPa": 121}, "structure": {"cell": {"a": 5.413, "b": 6.357, "c": 5.027}, "sites": [["Li", "4a", 0.082, 0.1245, 0], ["Ga", "4a", 0.0835, 0.626, -0.0033], ["O", "4a", 0.0718, 0.6154, 0.6247], ["O", "4a", 0.0892, 0.135, 0.6084]], "relaxed_in": "PBE+D3", "starting_structure": "a measured one from the Crystallography Open Database"}, "notes_on_the_results": {"notes": ["Elastic constants in GPa (atoms relaxed under strains of about 1%, x along a and y in the plane of a and b): C₁₁ = 172, C₁₂ = 71.4, C₁₃ = 54.7, C₂₂ = 143, C₂₃ = 54.3, C₃₃ = 157, C₄₄ = 48.9, C₅₅ = 41.4, C₆₆ = 50.0.", "A polycrystal, by Hill's mean: bulk modulus 92.2 GPa, shear modulus 47.2 GPa, Young's modulus 121 GPa, Poisson's ratio 0.28."]}, "run_times": {"this_calculation": ["Our DFT code, PBE+D3 relaxation in a fixed cell for the elastic constants, 6 runs (16 atoms, 120 k-points): from 11 s (5 steps) to 32 s (6 steps) on 16 vCPUs, summing to 2.2 min.", "Our DFT code, PBE+D3 relaxation in a fixed cell for the elastic constants (16 atoms, 120 k-points, 3 steps): 22 s on 4 vCPUs (AMD EPYC).", "Together these used 36 vCPU-minutes."]}}